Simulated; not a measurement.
{"material": "AgTa₀.₇₅Nb₀.₂₅O₃/K₀.₅Na₀.₅Ta₀.₇₅Nb₀.₂₅O₃ on AgTa₀.₇₅Nb₀.₂₅O₃(001)", "family": "junctions of perovskite oxides", "design": {"substrate": "AgTa0.75Nb0.25O3", "face": "001", "first": "AgTa0.75Nb0.25O3", "second": "K0.5Na0.5Ta0.75Nb0.25O3"}, "junction": "AgTa₀.₇₅Nb₀.₂₅O₃/K₀.₅Na₀.₅Ta₀.₇₅Nb₀.₂₅O₃ on AgTa₀.₇₅Nb₀.₂₅O₃(001)", "structure": "perovskite", "substrate": "AgTa₀.₇₅Nb₀.₂₅O₃", "face": "(001)", "method": {"program": "dft", "version": "0.2.0 for most permittivities and relaxations of superlattices", "settings": "PAW at 520 eV. Each layer is relaxed in r²SCAN as a strained bulk crystal. Its band edges are those of a dielectric-dependent hybrid, which is PBE0 with its share of exact exchange set once to the inverse of the layer's electronic permittivity in r²SCAN. r²SCAN adds the shifts from a finer k-mesh and from spin–orbit coupling. The potentials at the atoms of an r²SCAN superlattice line up the two layers, whose middles are held while the interfaces relax, and the barriers are the mean of its two interfaces'."}, "check_against_measurements": {"summary": "The barrier for holes was compared with five measured junctions (Schafranek et al., 2011; Treske et al., 2015; Baniecki et al., 2017; Kim et al., 2019; Hoffmann et al., 2026), which are too few for a verdict. Two of the five are photoemission values that their authors think 0.3 and 0.4 eV too small, and two more junctions were left out since laboratories disagree. Its mean error was 0.58 eV in a value, more than the measured values' mean size of 0.34 eV, and 0.43 eV in a change between two junctions, which beats predicting no change (0.73 eV) only through one of the five. Two barriers calculated as 1.1 eV were measured as 0.16 and 0.30 eV, and one calculated as −0.54 eV as 0.15 eV. HSE06, which hadn't been chosen beforehand, did better on the same five, with 0.37 eV in a value and 0.16 eV in a change. The barrier for electrons did worse than predicting no change, with a mean error of 1.2 eV on six junctions, whose values were derived from valence offsets and gaps, or from tunnelling fits that their authors call underestimates (Kim et al., 2017 and 2019; Cho et al., 2021). Alloys and the gaps are unchecked.", "properties": {"barrier for holes": {"bar": "missed, with too few cases, an error in a change of 0.43 eV, against a bar of 0.35 and 0.73 for predicting no change, and an error in a value of 0.58 eV, against a bar of 0.17", "least_change_taken_as_resolved": "0.75 eV"}}, "failed": {"barrier for electrons": "an error in a change of 0.83 eV, against a bar of 0.13 and 0.27 for predicting no change"}}, "warnings": "An alloy is one small ordered cell, the interfaces are undoped, and the atoms don't vibrate. Whether a layer could be grown, or would relax its strain, separate or take another structure, is untested. Each bulk layer keeps a centre of inversion, so a ferroelectric is calculated unpolarised. The superlattice's free planes can polarise. In five junctions with a titanate, barring their moves in the plane changed the r²SCAN line-up by up to 0.05 eV. Relaxed in the DFT code's r²SCAN, eleven alloys' lattice constants lay from 0.1% below to 0.8% above the interpolated ones, so an alloy's strains can be out by that much. Two B cations in equal amounts are in rock-salt order, whose gap may be far from a random alloy's. The layers share an AO plane at one interface and a BO₂ plane at the other, and the barriers are the mean of the two. Those planes leave no charge even where the cations' valences differ, so any electron gas is left out.", "definitions": "The barrier for electrons is the second layer's conduction edge less the first's, and that for holes is the first's valence edge less the second's. Of the four methods, the last is the result, and the only one that the check against measurements speaks of. The substrate only sets the lattice in the plane. Strain is positive under tension, against a lattice that in an alloy is interpolated linearly between calculated ones.", "barriers_from_the_first_layer_into_the_second_eV": {"r²SCAN": {"electrons": -0.038, "holes": 0.502}, "HSE06": {"electrons": -0.043, "holes": 0.372}, "dielectric-dependent hybrid": {"electrons": 0.055, "holes": 0.648}, "that hybrid with spin–orbit coupling": {"electrons": 0.023, "holes": 0.74}}, "calculated_alignment": "between straddling and staggered, as one barrier is under 0.1 eV", "layers": [{"material": "AgTa₀.₇₅Nb₀.₂₅O₃", "is_an_ordered_model_of_an_alloy": true, "strains_along_the_cell_vectors_in_the_plane_percent": [0.0, 0.0], "principal_strains_in_the_plane_percent": [0.0, 0.0], "strain_along_the_growth_percent": 0.06, "mean_bonds_A": {"Ta–O": 1.99, "Nb–O": 1.992}, "mean_B_O_B_angles_degrees": {"in the plane": 161.0, "across the plane": 162.0}, "electronic_permittivity_r2scan": 6.2, "share_of_exact_exchange": 0.161, "orbitals_of_the_edges_r2scan": {"valence": {"O 2p": 0.436, "Ag 4d": 0.559}, "conduction": {"O 2p": 0.006, "Ta 5d": 0.428, "Nb 4d": 0.548, "Ag 4d": 0.013}}, "gap_eV": {"r²SCAN": 1.987, "HSE06": 3.048, "dielectric-dependent hybrid": 3.006, "that hybrid with spin–orbit coupling": 2.903}, "structure_before_relaxing_A": {"symbols": ["O", "O", "O", "O", "O", "O", "O", "O", "O", "O", "O", "O", "Ta", "Ta", "Ta", "Nb", "Ag", "Ag", "Ag", "Ag"], "cell": [[5.554, 0.0, 0.0], [0.0, 5.554, 0.0], [0.0, 0.0, 7.855]], "positions": [[1.24965, 1.52735, -0.196364], [4.02665, 1.24965, 0.196364], [1.52735, 4.30435, -0.196364], [4.30435, 4.02665, 0.196364], [0.277716, 0.0, 1.96375], [2.499284, 2.777, 1.96375], [1.52735, 1.24965, 4.123864], [4.30435, 1.52735, 3.731136], [1.24965, 4.02665, 4.123864], [4.02665, 4.30435, 3.731136], [-0.277716, 0.0, 5.89125], [3.054716, 2.777, 5.89125], [0.0, 0.0, 0.0], [2.777, 2.777, 0.0], [0.0, 0.0, 3.9275], [2.777, 2.777, 3.9275], [2.777, 0.0, 1.96375], [0.0, 2.777, 1.96375], [2.777, 0.0, 5.89125], [0.0, 2.777, 5.89125]]}, "structure_after_relaxing_A": {"symbols": ["O", "O", "O", "O", "O", "O", "O", "O", "O", "O", "O", "O", "Ta", "Ta", "Ta", "Nb", "Ag", "Ag", "Ag", "Ag"], "cell": [[5.554, 0.0, 0.0], [0.0, 5.554, 0.0], [5.4e-05, 0.137468, 7.859744]], "positions": [[1.220832, 1.692155, 7.638835], [3.997865, 1.222162, 0.220636], [1.556188, 4.469306, 7.639108], [4.333221, 3.999313, 0.220909], [0.311381, 0.032591, 1.964903], [2.464593, 2.80985, 1.96371], [1.564217, 1.28115, 4.149728], [4.343624, 1.631468, 3.709108], [1.210429, 4.06, 4.150636], [3.989836, 4.410318, 3.710017], [5.242673, 0.104877, 5.894842], [3.089461, 2.881618, 5.896034], [-0.0, 0.0, -0.0], [2.777, 2.777, 0.0], [2.7e-05, 0.068734, 3.929872], [2.777027, 2.845734, 3.929872], [2.770725, 0.036193, 1.967898], [0.008918, 2.812525, 1.967202], [2.783328, 0.101275, 5.891846], [-0.008864, 2.878943, 5.892542]]}}, {"material": "K₀.₅Na₀.₅Ta₀.₇₅Nb₀.₂₅O₃", "is_an_ordered_model_of_an_alloy": true, "strains_along_the_cell_vectors_in_the_plane_percent": [-0.25, -0.25], "principal_strains_in_the_plane_percent": [-0.25, -0.25], "strain_along_the_growth_percent": 1.17, "mean_bonds_A": {"Ta–O": 1.976, "Nb–O": 1.977}, "mean_B_O_B_angles_degrees": {"in the plane": 171.9, "across the plane": 180.0}, "electronic_permittivity_r2scan": 4.96, "share_of_exact_exchange": 0.202, "orbitals_of_the_edges_r2scan": {"valence": {"O 2p": 1.0}, "conduction": {"Ta 5d": 0.435, "Nb 4d": 0.56}}, "gap_eV": {"r²SCAN": 2.45, "HSE06": 3.377, "dielectric-dependent hybrid": 3.709, "that hybrid with spin–orbit coupling": 3.666}, "structure_before_relaxing_A": {"symbols": ["O", "O", "O", "O", "O", "O", "O", "O", "O", "O", "O", "O", "Ta", "Ta", "Ta", "Nb", "K", "Na", "K", "Na"], "cell": [[5.554, 0.0, 0.0], [0.0, 5.554, 0.0], [0.0, 0.0, 7.885903]], "positions": [[1.24965, 1.52735, -0.197156], [4.02665, 1.24965, 0.197156], [1.52735, 4.30435, -0.197156], [4.30435, 4.02665, 0.197156], [0.277688, 0.0, 1.971476], [2.499312, 2.777, 1.971476], [1.52735, 1.24965, 4.140108], [4.30435, 1.52735, 3.745795], [1.24965, 4.02665, 4.140108], [4.02665, 4.30435, 3.745795], [-0.277688, 0.0, 5.914427], [3.054688, 2.777, 5.914427], [0.0, 0.0, 0.0], [2.777, 2.777, 0.0], [0.0, 0.0, 3.942951], [2.777, 2.777, 3.942951], [2.777, 0.0, 1.971476], [0.0, 2.777, 1.971476], [2.777, 0.0, 5.914427], [0.0, 2.777, 5.914427]]}, "structure_after_relaxing_A": {"symbols": ["O", "O", "O", "O", "O", "O", "O", "O", "O", "O", "O", "O", "Ta", "Ta", "Ta", "Nb", "K", "Na", "K", "Na"], "cell": [[5.554, 0.0, 0.0], [0.0, 5.554, 0.0], [2.2e-05, 4.8e-05, 7.966004]], "positions": [[1.280792, 1.495752, 7.966046], [4.083455, 1.305964, 0.000563], [1.470567, 4.248084, 7.965441], [4.273231, 4.058296, -4.2e-05], [0.000343, -0.000541, 1.992293], [2.776494, 2.777406, 1.98986], [1.47783, 1.299046, 3.982945], [4.282085, 1.504062, 3.982332], [1.271937, 4.049987, 3.983672], [4.076192, 4.255003, 3.983059], [5.553679, 0.000589, 5.973711], [2.777528, 2.776642, 5.976144], [-0.0, 0.0, 0.0], [2.777, 2.777, 0.0], [1.1e-05, 2.4e-05, 3.983002], [2.777011, 2.777024, 3.983002], [2.777009, 1.2e-05, 1.993256], [0.00024, 2.777095, 1.996906], [2.777013, 3.6e-05, 5.972749], [-0.000218, 2.776953, 5.969099]]}}], "superlattice": {"thicknesses_A": {"AgTa₀.₇₅Nb₀.₂₅O₃": 21.6, "K₀.₅Na₀.₅Ta₀.₇₅Nb₀.₂₅O₃": 25.9}, "atoms_held": [1, 3, 6, 8, 11, 14, 17, 20, 23, 26, 29, 31, 34, 36, 39, 42, 45, 48, 51, 53, 56, 59, 63, 66, 70, 73, 76, 79, 82, 85, 89, 92, 95, 98, 102, 105, 108, 111, 115, 118], "structure_before_relaxing_A": {"symbols": ["O", "O", "O", "O", "O", "O", "O", "O", "O", "O", "O", "O", "O", "O", "O", "O", "O", "O", "O", "O", "O", "O", "O", "O", "O", "O", "O", "O", "O", "O", "O", "O", "O", "Ta", "Ta", "Ta", "Ta", "Ta", "Ta", "Ta", "Ta", "Nb", "Nb", "Nb", "Ag", "Ag", "Ag", "Ag", "Ag", "Ag", "Ag", "Ag", "Ag", "Ag", "Ag", "O", "O", "O", "O", "O", "O", "O", "O", "O", "O", "O", "O", "O", "O", "O", "O", "O", "O", "O", "O", "O", "O", "O", "O", "O", "O", "O", "O", "O", "O", "O", "O", "O", "O", "O", "O", "O", "O", "O", "Ta", "Ta", "Ta", "Ta", "Ta", "Ta", "Ta", "Ta", "Ta", "Ta", "Nb", "Nb", "Nb", "K", "K", "K", "Na", "Na", "Na", "K", "K", "K", "K", "Na", "Na", "Na"], "cell": [[5.554, 0.0, 0.0], [0.0, 5.554, 0.0], [0.00022, 0.378193, 47.503809]], "positions": [[1.220998, 1.93288, 47.2829], [1.220832, 1.692155, 7.638835], [1.220886, 1.829623, 15.498579], [3.997919, 1.35963, 8.08038], [3.997973, 1.497098, 15.940124], [1.556354, 4.710031, 47.283173], [1.556188, 4.469306, 7.639108], [1.556242, 4.606774, 15.498852], [4.333275, 4.136781, 8.080653], [4.333329, 4.274249, 15.940397], [0.311381, 0.032591, 1.964903], [0.311435, 0.170059, 9.824647], [0.311489, 0.307527, 17.684391], [2.464593, 2.80985, 1.96371], [2.464647, 2.947318, 9.823454], [2.464701, 3.084786, 17.683198], [1.564217, 1.28115, 4.149728], [1.564271, 1.418618, 12.009472], [1.564325, 1.556086, 19.869216], [4.343624, 1.631468, 3.709108], [4.343678, 1.768936, 11.568852], [4.343732, 1.906404, 19.428596], [1.210429, 4.06, 4.150636], [1.210483, 4.197468, 12.01038], [1.210537, 4.334936, 19.870124], [3.989836, 4.410318, 3.710017], [3.98989, 4.547786, 11.569761], [3.989944, 4.685254, 19.429505], [5.242673, 0.104877, 5.894842], [5.242727, 0.242345, 13.754586], [3.089461, 2.881618, 5.896034], [3.089515, 3.019086, 13.755778], [3.089569, 3.156554, 21.615522], [0.0, 0.0, -0.0], [5.4e-05, 0.137468, 7.859744], [0.000108, 0.274936, 15.719488], [2.777054, 2.914468, 7.859744], [2.777108, 3.051936, 15.719488], [2.7e-05, 0.068734, 3.929872], [8.1e-05, 0.206202, 11.789616], [0.000135, 0.34367, 19.64936], [2.777027, 2.845734, 3.929872], [2.777081, 2.983202, 11.789616], [2.777135, 3.12067, 19.64936], [2.770725, 0.036193, 1.967898], [2.770779, 0.173661, 9.827642], [2.770833, 0.311129, 17.687386], [0.008918, 2.812525, 1.967202], [0.008972, 2.949993, 9.826946], [0.009026, 3.087461, 17.68669], [2.783328, 0.101275, 5.891846], [2.783382, 0.238743, 13.75159], [5.545136, 2.878943, 5.892542], [5.54519, 3.016411, 13.752286], [5.545244, 3.153879, 21.61203], [1.280924, 1.873753, 23.605839], [1.280946, 1.873801, 31.571843], [1.280968, 1.873849, 39.537847], [4.083609, 1.684013, 23.60636], [4.083631, 1.684061, 31.572364], [4.083653, 1.684109, 39.538368], [4.083455, 1.305964, 0.000563], [1.470699, 4.626085, 23.605234], [1.470721, 4.626133, 31.571238], [1.470743, 4.626181, 39.537242], [4.273385, 4.436345, 23.605755], [4.273407, 4.436393, 31.571759], [4.273429, 4.436441, 39.537763], [4.273451, 4.436489, 47.503767], [0.000497, 0.377508, 25.59809], [0.000519, 0.377556, 33.564094], [0.000541, 0.377604, 41.530098], [2.776648, 3.155455, 25.595657], [2.77667, 3.155503, 33.561661], [2.776692, 3.155551, 41.527665], [1.477984, 1.677095, 27.588742], [1.478006, 1.677143, 35.554746], [1.478028, 1.677191, 43.52075], [4.282239, 1.882111, 27.588129], [4.282261, 1.882159, 35.554133], [4.282283, 1.882207, 43.520137], [1.272091, 4.428036, 27.589469], [1.272113, 4.428084, 35.555473], [1.272135, 4.428132, 43.521477], [4.076346, 4.633052, 27.588856], [4.076368, 4.6331, 35.55486], [4.07639, 4.633148, 43.520864], [5.553811, 0.37859, 21.613504], [5.553833, 0.378638, 29.579508], [5.553855, 0.378686, 37.545512], [5.553877, 0.378734, 45.511516], [2.777682, 3.154691, 29.581941], [2.777704, 3.154739, 37.547945], [2.777726, 3.154787, 45.513949], [0.000154, 0.378049, 23.605797], [0.000176, 0.378097, 31.571801], [0.000198, 0.378145, 39.537805], [2.777154, 3.155049, 23.605797], [2.777176, 3.155097, 31.571801], [2.777198, 3.155145, 39.537805], [2.777, 2.777, -0.0], [0.000165, 0.378073, 27.588799], [0.000187, 0.378121, 35.554803], [0.000209, 0.378169, 43.520807], [2.777165, 3.155073, 27.588799], [2.777187, 3.155121, 35.554803], [2.777209, 3.155169, 43.520807], [2.777163, 0.378061, 25.599053], [2.777185, 0.378109, 33.565057], [2.777207, 0.378157, 41.531061], [0.000394, 3.155144, 25.602703], [0.000416, 3.155192, 33.568707], [0.000438, 3.15524, 41.534711], [2.777145, 0.378037, 21.612542], [2.777167, 0.378085, 29.578546], [2.777189, 0.378133, 37.54455], [2.777211, 0.378181, 45.510554], [5.553936, 3.155002, 29.574896], [5.553958, 3.15505, 37.5409], [5.55398, 3.155098, 45.506904]]}, "structure_after_relaxing_A": {"symbols": ["O", "O", "O", "O", "O", "O", "O", "O", "O", "O", "O", "O", "O", "O", "O", "O", "O", "O", "O", "O", "O", "O", "O", "O", "O", "O", "O", "O", "O", "O", "O", "O", "O", "Ta", "Ta", "Ta", "Ta", "Ta", "Ta", "Ta", "Ta", "Nb", "Nb", "Nb", "Ag", "Ag", "Ag", "Ag", "Ag", "Ag", "Ag", "Ag", "Ag", "Ag", "Ag", "O", "O", "O", "O", "O", "O", "O", "O", "O", "O", "O", "O", "O", "O", "O", "O", "O", "O", "O", "O", "O", "O", "O", "O", "O", "O", "O", "O", "O", "O", "O", "O", "O", "O", "O", "O", "O", "O", "O", "Ta", "Ta", "Ta", "Ta", "Ta", "Ta", "Ta", "Ta", "Ta", "Ta", "Nb", "Nb", "Nb", "K", "K", "K", "Na", "Na", "Na", "K", "K", "K", "K", "Na", "Na", "Na"], "cell": [[5.554, 0.0, 0.0], [0.0, 5.554, 0.0], [0.00022, 0.378193, 47.503809]], "positions": [[1.20261, 1.943539, 47.297383], [1.220832, 1.692155, 7.638835], [1.197281, 1.852273, 15.530429], [3.997919, 1.35963, 8.08038], [3.976334, 1.47446, 15.94383], [1.515293, 4.679457, 47.391271], [1.556188, 4.469306, 7.639108], [1.579383, 4.628418, 15.490559], [4.333275, 4.136781, 8.080653], [4.361303, 4.247561, 15.907727], [0.242886, 0.025441, 1.965415], [0.311435, 0.170059, 9.824647], [0.265642, 0.281591, 17.681867], [2.53386, 2.76315, 1.968381], [2.464647, 2.947318, 9.823454], [2.51163, 3.171166, 17.672957], [1.608035, 1.248679, 4.136739], [1.564271, 1.418618, 12.009472], [1.549458, 1.576286, 19.709931], [4.392867, 1.688056, 3.738617], [4.343678, 1.768936, 11.568852], [4.337862, 1.91245, 19.488615], [1.168791, 4.029184, 4.117225], [1.210483, 4.197468, 12.01038], [1.199556, 4.332356, 19.887599], [3.948504, 4.462557, 3.723705], [3.98989, 4.547786, 11.569761], [3.968112, 4.714367, 19.519925], [5.251202, 0.087869, 5.894557], [5.242727, 0.242345, 13.754586], [3.076497, 2.882323, 5.895152], [3.089515, 3.019086, 13.755778], [2.958466, 3.077798, 21.632671], [0.007583, 0.066043, -0.006558], [5.4e-05, 0.137468, 7.859744], [0.014971, 0.216558, 15.713063], [2.777054, 2.914468, 7.859744], [2.782941, 2.99851, 15.719906], [0.020887, 0.202335, 3.934076], [8.1e-05, 0.206202, 11.789616], [-0.006673, 0.244147, 19.646886], [2.762686, 2.983293, 3.927094], [2.777081, 2.983202, 11.789616], [2.776481, 3.02098, 19.642797], [2.776282, 0.101978, 1.955526], [2.770779, 0.173661, 9.827642], [2.768312, 0.262971, 17.678206], [-0.009159, 2.880635, 1.93612], [0.008972, 2.949993, 9.826946], [0.012474, 3.042807, 17.693026], [2.79567, 0.134821, 5.906925], [2.783382, 0.238743, 13.75159], [5.533272, 2.906044, 5.903996], [5.54519, 3.016411, 13.752286], [5.556381, 3.079056, 21.667296], [1.472414, 1.669583, 23.60731], [1.280946, 1.873801, 31.571843], [1.282163, 1.871701, 39.52305], [4.259459, 1.834124, 23.780083], [4.083631, 1.684061, 31.572364], [4.085349, 1.688438, 39.556448], [3.981154, 1.209856, 0.113737], [1.307491, 4.436942, 23.516746], [1.470721, 4.626133, 31.571238], [1.466919, 4.62487, 39.519966], [4.09659, 4.599853, 23.669961], [4.273407, 4.436393, 31.571759], [4.268747, 4.439949, 39.55349], [4.323578, 4.374899, 47.576127], [0.069806, 0.2812, 25.610603], [0.000519, 0.377556, 33.564094], [0.042982, 0.353604, 41.530491], [2.680609, 3.181683, 25.606659], [2.77667, 3.155503, 33.561661], [2.719797, 3.15833, 41.527891], [1.48017, 1.648063, 27.606365], [1.478006, 1.677143, 35.554746], [1.463543, 1.687737, 43.568021], [4.262004, 1.840999, 27.529416], [4.282261, 1.882159, 35.554133], [4.249593, 1.841867, 43.462825], [1.259275, 4.396395, 27.663208], [1.272113, 4.428084, 35.555473], [1.289165, 4.434284, 43.583054], [4.087448, 4.591966, 27.585458], [4.076368, 4.6331, 35.55486], [4.109478, 4.595572, 43.459208], [5.442093, 0.467183, 21.630485], [5.53445, 0.379791, 29.582523], [5.553855, 0.378686, 37.545512], [5.457983, 0.336991, 45.507772], [2.806759, 3.13345, 29.585988], [2.777704, 3.154739, 37.547945], [2.919611, 3.157349, 45.51427], [-0.004174, 0.35693, 23.622251], [0.000176, 0.378097, 31.571801], [0.003424, 0.388864, 39.538802], [2.786854, 3.125527, 23.625109], [2.777176, 3.155097, 31.571801], [2.774623, 3.165335, 39.537971], [2.766446, 2.830857, -0.009355], [0.006215, 0.40729, 27.593719], [0.000187, 0.378121, 35.554803], [0.002316, 0.43461, 43.521269], [2.763672, 3.188869, 27.597035], [2.777187, 3.155121, 35.554803], [2.780874, 3.211093, 43.519386], [2.787822, 0.382377, 25.617533], [2.777185, 0.378109, 33.565057], [2.779979, 0.398692, 41.530487], [0.005668, 3.198156, 25.626877], [0.000416, 3.155192, 33.568707], [0.007481, 3.220589, 41.530176], [2.760277, 0.295657, 21.652123], [2.778919, 0.379485, 29.583335], [2.777189, 0.378133, 37.54455], [2.777674, 0.416339, 45.487807], [5.535081, 3.183573, 29.587463], [5.553958, 3.15505, 37.5409], [5.536162, 3.277652, 45.496628]]}}, "run_times": ["r²SCAN relaxation of a strained layer in the DFT code, 4 runs (20 atoms): 34 to 83 s each on 16 vCPUs (AMD EPYC, Intel Xeon).", "r²SCAN bands and permittivity of a strained layer in the DFT code, 2 runs (20 atoms): 121 to 135 s each on 16 vCPUs (AMD EPYC, Intel Xeon).", "r²SCAN, HSE06, dielectric-dependent hybrid and spin–orbit levels of a strained layer in the DFT code, 2 runs (20 atoms): 165 to 256 s each on 16 vCPUs (Intel Xeon).", "r²SCAN relaxation of the superlattice (120 atoms): 408 s on 16 vCPUs (Intel Xeon)."]}